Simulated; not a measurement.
{"formula": "InAl3As4", "space_group": "P-43m", "property": "a dopant's or impurity's charge states, levels and formation energy", "of": {"defect": "interstitial N"}, "series": ["Guests between the atoms in InAl3As4 (P-43m)", "N between the atoms in different crystals"], "results": {"r²SCAN": {"method": {"name": "r²SCAN supercell at one k-point, searched from several starting structures in PBEsol, with more supplied afterwards, corrected for its size, and set against HSE06's band edges, with the energies of the states that are stable or nearly so from a larger supercell of 96 atoms", "program": "VASP 6.6.1 for the supercells and the alignment of the band edges, and our DFT code for the host's permittivities, gap in HSE06 and competing phases, with our own scripts for the search, the relaxations and the size correction", "known_error": "As it's run here, against 10 measured levels of interstitials (all in Si or Ge), this method was 0.08 eV off on average, or 7% of the gap (18% at worst), where guessing mid-gap is 27% off. Any that it didn't find in the gap (2) count as at its edge. That passed our mark. The tests of the method as it's run here weren't blind: the calculation, and our rules for which values count, were refined after results on those cases had been seen, though nothing was fitted to them. Formation energies were checked only for 8 interstitial 3d metals in Si, and were 0.43 eV (16%) from measured ones on average, and mostly too low.", "formation_energies": "They are VASP's, all raised by 0.13 eV, which is our DFT code's difference from it on single points at a charge of −1, each with its own elements. That is because VASP's PAW files here are lighter."}, "values": {"host_band_gap_in_HSE06_eV": 2.15, "stable_charges": [1, 0, -1, -3], "transition_levels": [{"charges": "+1/0", "above_valence_band_eV": 0.72, "below_conduction_band_eV": 1.43}, {"charges": "0/-1", "above_valence_band_eV": 0.99, "below_conduction_band_eV": 1.16}, {"charges": "-1/-3", "above_valence_band_eV": 1.77, "below_conduction_band_eV": 0.38}], "formation_energy_with_fermi_level_at_valence_band_top_eV": {"+3": 3.48, "+2": 3.55, "+1": 3.29, "0": 4.01, "-1": 5.0, "-2": 7.12, "-3": 8.53}, "formation_energy_with_fermi_level_in_mid_gap_eV": 3.92, "growth_for_these_energies": {"favours_the_defect": "most", "chemical_potentials_from_elements_at_0_K_eV": {"N": -2.01}, "in_equilibrium_with": ["the phases into which the crystal would decompose, in its place", "elemental As", "solid AlAs from the Materials Project", "solid AlN from the Materials Project"]}, "unpaired_electrons": {"+1": 0, "0": 1, "-1": 0, "-3": 0}, "capture_of_a_carrier": {"charge_before": 0, "captures": "electron", "zero_phonon_line_eV": 1.16, "relaxation_energy_eV": 0.49, "mean_phonon_energy_meV": 36, "huang_rhys_factor": 13.5, "classical_barrier_to_nonradiative_capture_eV": 0.23, "emission_peak_if_radiative_eV": 0.67, "emission_width_at_300_K_eV": 0.4}}, "bader_charges": {"method": "Bader's partition of r²SCAN's density in our DFT code, on VASP's structures and spins, in units of e. They are usually much smaller than formal charges.", "by_the_cell's_charge": {"+1": {"guest": -2.32, "nearest_neighbours": [{"element": "In", "count": 1, "mean_charge": 1.02, "in_the_perfect_crystal": 0.83}, {"element": "Al", "count": 3, "mean_charge": 2.18, "in_the_perfect_crystal": 2.09}]}, "0": {"guest": -1.99, "nearest_neighbours": [{"element": "Al", "count": 2, "mean_charge": 2.23, "in_the_perfect_crystal": 2.09}, {"element": "As", "count": 1, "mean_charge": -0.19, "in_the_perfect_crystal": -1.78}]}, "−1": {"guest": -1.99, "nearest_neighbours": [{"element": "Al", "count": 2, "mean_charge": 2.24, "in_the_perfect_crystal": 2.09}, {"element": "As", "count": 1, "mean_charge": -0.68, "in_the_perfect_crystal": -1.78}]}, "−3": {"guest": -2.31, "nearest_neighbours": [{"element": "In", "count": 1, "mean_charge": 0.99, "in_the_perfect_crystal": 0.83}, {"element": "Al", "count": 3, "mean_charge": 2.19, "in_the_perfect_crystal": 2.09}]}}}, "second_code": {"method": "Our DFT code repeated the stable states in r²SCAN as single points on VASP's structures and spins, with its own PAW files and its own energies of the elements. It then searched each for a lower electronic state, with the spin free and the atoms held. The structures, the band edges, any change in a larger supercell and any hydrogen-like estimate are taken from the first calculation, so those aren't checked.", "levels_above_valence_band": {"(+1/0)": {"VASP_eV": 0.72, "dft_eV": 0.73, "difference_as_percent_of_the_gap": 0.4}, "(0/−1)": {"VASP_eV": 0.99, "dft_eV": 0.99, "difference_as_percent_of_the_gap": 0.0}, "(−1/−3)": {"VASP_eV": 1.77, "dft_eV": 1.76, "difference_as_percent_of_the_gap": -0.4}}, "formation_energy_from_the_elements_in_mid_gap": {"VASP_eV": 1.79, "dft_eV": 1.91, "difference_as_percent": 7.2}, "search_by_charge": {"+1": "It found no state more than 0.05 eV lower.", "0": "It found no state more than 0.05 eV lower.", "−1": "It found no state more than 0.05 eV lower.", "−3": "It found no state more than 0.05 eV lower."}}, "g0w0": {"method": "Our DFT code ran G₀W₀ from r²SCAN, without spin–orbit coupling, on the host's own cell, with a k-mesh of 3×3×3, and on the defect's closed shells, with the supercell's 48 sites and one k-point. A closed shell's quasiparticle gives the level with the atoms held, and our own code corrects that for the cell's size, taking its charge as a point. VASP's energy of the relaxation that follows is added where an electron leaves, and subtracted where one arrives. A level that takes several electrons at once is the mean of its steps. These levels weren't converged in the cell's size or checked against measurements, and a d or f level can depend strongly on the functional from which G₀W₀ starts.", "host's_gap_eV": 2.34, "levels": {"(+1/0)": {"r²SCAN's_level_as_percent_of_HSE06's_gap": 33, "G₀W₀'s_level_above_its_valence_band_eV": 0.87, "as_percent_of_its_gap": 37, "steps": [{"from_charge": 1, "to_charge": 0, "G₀W₀'s_level_with_the_atoms_held_eV": 1.88, "r²SCAN's_relaxation_energy_eV": 1.12, "change_in_a_larger_supercell_eV": 0.12}]}, "(0/−1)": {"r²SCAN's_level_as_percent_of_HSE06's_gap": 46, "G₀W₀'s_level_above_its_valence_band_eV": 1.04, "as_percent_of_its_gap": 44, "steps": [{"from_charge": -1, "to_charge": 0, "G₀W₀'s_level_with_the_atoms_held_eV": 0.59, "r²SCAN's_relaxation_energy_eV": 0.43, "change_in_a_larger_supercell_eV": 0.02}]}}}}, "HSE06": {"method": {"name": "HSE06 supercell at one k-point, with the atoms relaxed from where r²SCAN left them after a search in PBEsol, and from the structures that were supplied afterwards, and corrected for its size, with r²SCAN's changes of energy in a larger supercell of 96 atoms", "program": "Our DFT code, after the semilocal runs in VASP 6.6.1, with our own scripts for the search, the relaxations and the size correction", "known_error": "As it's run here, against 9 measured levels of interstitials (all in Si or Ge), this method was 0.13 eV off on average, or 12% of the gap (28% at worst), where guessing mid-gap is 26% off. Any that it didn't find in the gap (2) count as at its edge. That missed our pass mark, since it lacked over a fifth of the levels. It gave no value for 1 more. The tests of the method as it's run here weren't blind: the calculation, and our rules for which values count, were refined after results on those cases had been seen, though nothing was fitted to them."}, "values": {"host_band_gap_eV": 2.15, "stable_charges": [1, 0, -1, -3], "transition_levels": [{"charges": "+1/0", "above_valence_band_eV": 0.78, "below_conduction_band_eV": 1.38}, {"charges": "0/-1", "above_valence_band_eV": 0.99, "below_conduction_band_eV": 1.16}, {"charges": "-1/-3", "above_valence_band_eV": 1.78, "below_conduction_band_eV": 0.37}], "capture_of_a_carrier": {"charge_before": 0, "captures": "electron", "zero_phonon_line_eV": 1.16, "relaxation_energy_eV": 0.49, "mean_phonon_energy_meV": 38, "huang_rhys_factor": 13.1, "classical_barrier_to_nonradiative_capture_eV": 0.22, "emission_peak_if_radiative_eV": 0.66, "emission_width_at_300_K_eV": 0.41}}}, "DD-RSH-CAM": {"method": {"name": "DD-RSH-CAM supercell at one k-point, with the atoms relaxed from where r²SCAN left them after a search in PBEsol, and from the structures that were supplied afterwards, and corrected for its size, with r²SCAN's changes of energy in a larger supercell of 96 atoms", "program": "Our DFT code, after the semilocal runs in VASP 6.6.1, with our own scripts for the search, the relaxations and the size correction", "known_error": "As it's run here, against 9 measured levels of interstitials (all in Si or Ge), this method was 0.23 eV off on average, or 20% of the gap (54% at worst), and mostly too high, where guessing mid-gap is 26% off. Any that it didn't find in the gap (2) count as at its edge. That missed our pass mark, since it lacked over a fifth of the levels. It gave no value for 1 more. The tests of the method as it's run here weren't blind: the calculation, and our rules for which values count, were refined after results on those cases had been seen, though nothing was fitted to them."}, "values": {"host_band_gap_eV": 2.26, "stable_charges": [1, 0, -1, -3], "transition_levels": [{"charges": "+1/0", "above_valence_band_eV": 0.88, "below_conduction_band_eV": 1.38}, {"charges": "0/-1", "above_valence_band_eV": 1.06, "below_conduction_band_eV": 1.19}, {"charges": "-1/-3", "above_valence_band_eV": 1.84, "below_conduction_band_eV": 0.42}], "capture_of_a_carrier": {"charge_before": 0, "captures": "electron", "zero_phonon_line_eV": 1.19, "relaxation_energy_eV": 0.48, "mean_phonon_energy_meV": 38, "huang_rhys_factor": 12.5, "classical_barrier_to_nonradiative_capture_eV": 0.27, "emission_peak_if_radiative_eV": 0.72, "emission_width_at_300_K_eV": 0.4}}}}, "agreement": "The functionals r²SCAN, HSE06 and DD-RSH-CAM agree that this defect can turn positive (a donor level) or negative (an acceptor level), and that it is stable at a charge of +1, 0, −1 and −3. A level counts here however deep it is, and needn't dope the crystal. Of the levels that can be compared, (+1/0) differs most: r²SCAN, HSE06 and DD-RSH-CAM put it 33%, 36% and 39% of the way up their gaps, and differ by 6% of the gap. These results aren't independent: they share the structures that were supplied, the hybrids otherwise start from r²SCAN's structures and spins, or from each other's, and try no other charge, and r²SCAN takes HSE06's band edges.", "formation_energy_from_the_elements_in_mid_gap": {"about": "The guest comes from its element at 0 K, and any atom that it replaces returns to its own, so no compound limits their chemical potentials. The Fermi level is in the middle of HSE06's gap, and each method has its own lowest charge there. The elements have r²SCAN's structures and magnetic orders in each method, but for weak moments and moves worth under 0.05 eV, and any change that r²SCAN found in a larger supercell is added in each. Unless it's noted otherwise, the r²SCAN and rev-vdW-DF2 values are VASP's, shifted by our DFT code's difference from it on single points in r²SCAN. The HSE06 value comes from the same code and supercells as its levels, with no dispersion forces. The rev-vdW-DF2 value comes from single points in VASP on r²SCAN's structures and spins, at each charge within 0.5 eV of the lowest in r²SCAN. HSE06's and rev-vdW-DF2's formation energies haven't been checked against measurements.", "r²SCAN": {"program": "VASP, shifted towards our DFT code", "charge": -1, "energy_eV": 1.91}, "HSE06": {"program": "our DFT code", "charge": -1, "energy_eV": 2.14, "by_charge_with_fermi_level_at_valence_band_top_eV": {"+1": 1.45, "0": 2.22, "−1": 3.22, "−3": 6.77}}, "rev-vdW-DF2": {"program": "VASP, shifted towards our DFT code", "charge": -1, "energy_eV": 1.77}, "agreement": {"on_the_sign": "they agree", "spread_eV": 0.37, "spread_as_percent_of_the_mean_size": 19}}, "explaining_quantities": {"about": "These are for the first supercell, and the charges that came out stable, except those whose energy is only an estimate. Each functional relaxes from the last one's structure, and stops once it's predicted to gain under 8 meV more (16 in r²SCAN, after its first step), so distances may be a few hundredths of an Å off its own minimum, or still the last one's. One k-point can split bonds that should be equal, by as much as 6% for a soft centre in a narrow gap, and so a splitting of that size doesn't show a real distortion. A guest's move off its site may be false too. Orbitals are Kohn–Sham ones at the supercell's one k-point, which misses the band edges, and count from that functional's own valence-band top with no correction for the cell's charge, so they aren't transition levels. The nearest atoms needn't all be bonded.", "host_band_edges_on_r²SCAN's_structure_with_the_mean_potentials_aligned": {"r²SCAN": {"valence_band_top_eV": 0.0, "conduction_band_bottom_eV": 1.87}, "HSE06": {"valence_band_top_eV": -0.21, "conduction_band_bottom_eV": 1.94}}, "host_static_permittivity_in_r²SCAN_principal_values": [11.2, 11.2, 11.2], "r²SCAN": {"moments_and_shares": "within VASP's atomic spheres", "by_charge": {"+1": {"nearest_atoms_Å": {"Al": [1.88, 1.93, 1.94], "In": [2.47]}, "largest_move_of_a_host_atom_Å": 2.77, "the_cell's_moment_μB": 0, "highest_filled_orbital": {"eV": -0.29, "percent_on_the_guest": 1}, "lowest_empty_orbital": {"eV": 1.58, "percent_on_the_guest": 9}}, "0": {"nearest_atoms_Å": {"Al": [1.84, 1.84], "As": [1.84, 3.41]}, "largest_move_of_a_host_atom_Å": 0.78, "the_cell's_moment_μB": 1, "moment_on_the_guest_μB": 0.07, "highest_filled_orbital": {"eV": -0.04, "percent_on_the_guest": 34}, "lowest_empty_orbital": {"eV": 1.03, "percent_on_the_guest": 11}}, "-1": {"nearest_atoms_Å": {"Al": [1.79, 1.84], "As": [1.9, 3.33]}, "largest_move_of_a_host_atom_Å": 0.76, "the_cell's_moment_μB": 0, "highest_filled_orbital": {"eV": 0.35, "percent_on_the_guest": 17}, "lowest_empty_orbital": {"eV": 2.33, "percent_on_the_guest": 2}}, "-3": {"nearest_atoms_Å": {"Al": [1.86, 1.87, 1.87], "In": [2.31]}, "largest_move_of_a_host_atom_Å": 0.66, "the_cell's_moment_μB": 0, "highest_filled_orbital": {"eV": 0.46, "percent_on_the_guest": 33}, "lowest_empty_orbital": {"eV": 2.38, "percent_on_the_guest": 0}}}}, "HSE06": {"moments_and_shares": "Hirshfeld's and Voronoi's, in our DFT code", "by_charge": {"+1": {"nearest_atoms_Å": {"Al": [1.88, 1.93, 1.94], "In": [2.46]}, "largest_move_of_a_host_atom_Å": 2.77, "the_cell's_moment_μB": 0, "highest_filled_orbital": {"eV": -0.34, "percent_on_the_guest": 1}, "lowest_empty_orbital": {"eV": 1.99, "percent_on_the_guest": 7}}, "0": {"nearest_atoms_Å": {"As": [1.83, 3.42], "Al": [1.84, 1.84]}, "largest_move_of_a_host_atom_Å": 0.78, "the_cell's_moment_μB": 1, "moment_on_the_guest_μB": 0.09, "highest_filled_orbital": {"eV": -0.11, "percent_on_the_guest": 6}, "lowest_empty_orbital": {"eV": 1.46, "percent_on_the_guest": 8}}, "-1": {"nearest_atoms_Å": {"Al": [1.79, 1.84], "As": [1.9, 3.34]}, "largest_move_of_a_host_atom_Å": 0.76, "the_cell's_moment_μB": 0, "highest_filled_orbital": {"eV": 0.27, "percent_on_the_guest": 10}, "lowest_empty_orbital": {"eV": 2.63, "percent_on_the_guest": 1}}, "-3": {"nearest_atoms_Å": {"Al": [1.86, 1.86, 1.87], "In": [2.3]}, "largest_move_of_a_host_atom_Å": 0.66, "the_cell's_moment_μB": 0, "highest_filled_orbital": {"eV": 0.34, "percent_on_the_guest": 24}, "lowest_empty_orbital": {"eV": 2.67, "percent_on_the_guest": 1}}}}, "DD-RSH-CAM": {"moments_and_shares": "Hirshfeld's and Voronoi's, in our DFT code", "by_charge": {"+1": {"nearest_atoms_Å": {"Al": [1.88, 1.93, 1.93], "In": [2.45]}, "largest_move_of_a_host_atom_Å": 2.77, "the_cell's_moment_μB": 0, "highest_filled_orbital": {"eV": -0.33, "percent_on_the_guest": 1}, "lowest_empty_orbital": {"eV": 2.12, "percent_on_the_guest": 6}}, "0": {"nearest_atoms_Å": {"As": [1.83, 3.41], "Al": [1.83, 1.83]}, "largest_move_of_a_host_atom_Å": 0.77, "the_cell's_moment_μB": 1, "moment_on_the_guest_μB": 0.09, "highest_filled_orbital": {"eV": -0.12, "percent_on_the_guest": 6}, "lowest_empty_orbital": {"eV": 1.56, "percent_on_the_guest": 7}}, "-1": {"nearest_atoms_Å": {"Al": [1.79, 1.84], "As": [1.89, 3.33]}, "largest_move_of_a_host_atom_Å": 0.75, "the_cell's_moment_μB": 0, "highest_filled_orbital": {"eV": 0.26, "percent_on_the_guest": 9}, "lowest_empty_orbital": {"eV": 2.72, "percent_on_the_guest": 1}}, "-3": {"nearest_atoms_Å": {"Al": [1.85, 1.85, 1.86], "In": [2.28]}, "largest_move_of_a_host_atom_Å": 0.66, "the_cell's_moment_μB": 0, "highest_filled_orbital": {"eV": 0.3, "percent_on_the_guest": 21}, "lowest_empty_orbital": {"eV": 2.77, "percent_on_the_guest": 0}}}}}, "structure": {"host": {"relaxed_in": "r²SCAN", "relaxed_by": "our DFT code", "cell": {"a": 5.781}, "sites": [["In", "1a", 0, 0, 0], ["Al", "3c", 0, 0.5, 0.5], ["As", "4e", 0.2605, 0.2605, 0.2605]], "starting_structure": "an ordered model of a disordered alloy, made by putting other elements into a structure from the Materials Project or the Crystallography Open Database and relaxing it with the learned potential PET-OMat"}, "defect_in_r²SCAN": {"supercell_vectors_Å": [[-5.781, -5.781, 5.781], [-5.781, 5.781, 5.781], [-5.781, 0.0, -11.561]], "the_16_nearest_atoms_from_the_guest_by_charge_Å": {"+1": [["Al", 1.21, 0.8, -1.2], ["Al", -1.26, -0.9, -1.15], ["Al", 1.17, -0.9, 1.26], ["In", -1.16, 1.84, 1.17], ["As", 0.84, 3.09, -0.81], ["As", 0.06, -2.24, -2.81], ["As", 2.81, -2.25, -0.06], ["As", 0.04, -2.26, 2.96], ["As", -2.96, -2.28, -0.04], ["As", -2.8, 0.46, -2.69], ["As", 2.71, 0.46, 2.8], ["As", -2.82, 0.59, 2.85], ["As", 2.86, 0.26, -2.9], ["Al", 1.5, -3.74, -1.5], ["In", -1.52, -3.75, 1.53], ["As", -2.83, 3.43, -0.15]], "0": [["Al", 1.21, -0.54, 1.27], ["Al", -1.28, -0.56, -1.2], ["As", -0.21, 1.83, 0.01], ["As", -0.15, -1.78, 2.91], ["As", -2.93, -1.79, 0.13], ["As", 2.94, -1.81, 0.09], ["As", -0.11, -1.8, -2.95], ["In", 1.56, 2.84, -1.58], ["Al", -1.69, 2.82, 1.65], ["In", 1.42, -3.26, -1.44], ["Al", -1.55, -3.26, 1.53], ["As", 2.74, 0.99, 2.7], ["As", -2.72, 0.98, -2.75], ["As", -2.84, 1.03, 2.85], ["As", 2.82, 1.02, -2.88], ["Al", 4.24, -0.3, -1.33]], "-1": [["Al", 1.18, -0.41, 1.29], ["Al", -1.34, -0.33, -1.22], ["As", -0.58, 1.8, -0.23], ["As", -0.24, -1.65, 2.89], ["As", 2.88, -1.7, 0.07], ["As", -0.22, -1.63, -2.99], ["As", -3.01, -1.61, 0.08], ["In", 1.33, 2.89, -1.51], ["In", 1.31, -3.1, -1.47], ["Al", -1.69, 2.9, 1.57], ["Al", -1.66, -3.11, 1.5], ["As", 2.67, 1.13, 2.69], ["As", 2.72, 1.18, -2.9], ["As", -2.89, 1.06, -2.91], ["As", -2.96, 1.18, 2.81], ["Al", 4.14, -0.17, -1.38]], "-3": [["Al", -1.04, 1.08, -1.1], ["Al", 1.1, 1.09, 1.05], ["Al", -1.09, -1.09, 1.06], ["In", 1.35, -1.31, -1.35], ["As", -0.06, 0.1, 2.99], ["As", -3.02, 0.09, 0.02], ["As", -0.03, 3.05, 0.01], ["As", -0.02, -3.11, -0.01], ["As", 3.14, 0.07, 0.0], ["As", 0.01, 0.06, -3.15], ["As", -2.67, -2.86, 2.65], ["As", 2.91, 2.7, 2.67], ["In", 1.48, -1.44, 4.33], ["As", -2.68, 2.7, -2.93], ["Al", -1.45, 4.37, 1.44], ["Al", -4.37, 1.49, 1.43]]}}}, "notes": {"on all the methods": ["Charges from +3 to −3 were calculated, in a supercell of 48 atoms whose images lie 10.0 Å apart. There, at one mean-value k-point, away from Γ, VASP relaxed 215 defect structures with PBEsol, and then, with r²SCAN, the best at each charge that the defect held. A relaxation stops, often at its first step in the second functional, once it is predicted to gain under 4 meV more in the first or 8 meV in the second (16 after its first step), and that gain is counted. One that runs out of steps may have up to 50 meV left. The size correction (after Kumagai and Oba) uses a static permittivity of 11.2. Of the structures in PBEsol, 144 began from random places, at charges of +2, +1, 0, −1, −2 and −3, and 34 of these came to no usable end. An earlier best structure at each such charge was also relaxed further in PBEsol, towards a tolerance of 0.2 meV. Where PBEsol left other forms near the best there, the lowest few were relaxed in r²SCAN too. Last, twelve in PBEsol began from the best structure of a nearby charge. That stage found no clearly lower state that is counted. Since the first supercell's size can decide between close structures, four more of them, at charges of +1, 0 and −1, were relaxed in r²SCAN in a larger one too. No clearly lower state came of that. After all that, three more structures were supplied, since other runs of ours suggested a lower state or a further stable charge. At +3, +2 and +1 there were three that we had reached by relaxations, at this charge or others, from a starting structure with the guest in a host atom's place and that atom beside it. Each was relaxed in r²SCAN in the first supercell and, if it was sound there, in the larger one, which decides. That lowered r²SCAN's own state by 1.45 eV at +3, 0.67 eV at +2 and 0.58 eV at +1. Each form that we had reached so was also tried in PBEsol at any nearby charge where it seemed promising, and only the best were supplied.", "But for what was supplied, only its likeliest places and some random ones were calculated, so a lower one may have been missed.", "A guest that takes a host atom's site, and leaves that atom between the others, can count as this defect too, but the search often misses such forms. The values aren't compared with those of the two as separate defects, which may cost less.", "At a charge of +1 it has pushed one As so far that it may have taken that atom's site, and left that atom as the interstitial. The two may then cost less apart.", "Only the nearest neighbours are listed, so longer bonds may be left out.", "Every value leaves out spin–orbit coupling, which in r²SCAN narrows the host's gap by 0.10 eV (5%).", "The host was relaxed with its symmetry kept. On a coarser k-mesh that both codes took, VASP's gap with the supercell's PAW files differs from our DFT code's in HSE06 by +0.001 eV (+0.0%), and in DD-RSH-CAM by +0.015 eV (+0.7%).", "DD-RSH-CAM's share of exact exchange comes from the electronic permittivity in r²SCAN, and wasn't made self-consistent. Fitted to the screening in the random-phase approximation on r²SCAN's bands, its inverse range is 1.19 Å⁻¹.", "The search can still miss a lower structure. In 91 settled defects of a random sample, twelve further random starting structures at each charge that they held lowered the least energy at some Fermi level by over 0.1 eV in 11, in r²SCAN's first supercell. The median of those falls was 0.4 eV (17% of the gap), and the largest 1.9 eV. Counting unstable charges too, 27 of 424 states fell by over 0.1 eV. This record's search had one more round than was tested there, and how often that still misses a structure wasn't measured.", "To scale any error here, 0.1 eV is 4.6% of this crystal's gap in HSE06. The tests and other runs of ours that the methods' notes cite mostly used earlier builds of the programs."], "on r²SCAN": ["Aligned by the mean electrostatic potential, HSE06's valence-band top lies 0.21 eV below r²SCAN's, and its conduction-band bottom 0.07 eV above r²SCAN's, whose gap is 1.87 eV with the supercell's settings. Unless it is said below, a deep level stays put while those edges move, so its depth changes by that edge's shift.", "With r²SCAN, VASP also relaxed the states that are stable or nearly so in a larger supercell, of 96 atoms whose images lie 14.2 Å apart, and corrected them likewise. That changed their energies by −0.06 eV at +3, −0.01 eV at +2, −0.04 eV at +1, +0.08 eV at 0, +0.09 eV at −1, −0.02 eV at −2 and +0.03 eV at −3. The results include those changes, while the structures and the relaxation that follows a capture are the first cell's. Any other charge takes the change of the nearest one that was repeated. Counting from the valence-band top, the first cell alone gave (+1/0) at 0.60 eV; (0/−1) at 0.97 eV; (−1/−3) at 1.80 eV. A still larger cell might move (+1/0) by up to as much again, either way.", "The level (−1/−3) takes more than one electron at once (negative U), and there the charge −2 lies 0.35 eV higher.", "At a charge of −3, it has 3 Al at 1.87 Å and 1 In at 2.31 Å. At a charge of −1, it has 2 Al at 1.79 to 1.84 Å and 1 As at 1.90 Å, and one As atom has moved 0.8 Å away from it. At a charge of 0, with one unpaired electron and 61% of the atoms' spin on one As, it has 2 Al at 1.84 Å and 1 As at 1.84 Å, and one As atom has moved 0.8 Å away from it. At a charge of +1, it has 3 Al at 1.88 to 1.94 Å and 1 In at 2.47 Å, and one As atom has moved 2.8 Å away from it, and two As have formed a bond of 2.43 Å.", "At a charge of +3 it or the atoms near it can rearrange, but the best such structure that was found misses being stable by 0.19 eV where it comes nearest: it has 3 Al at 1.90 to 1.93 Å and 1 In at 2.37 Å, and one As atom has moved 2.6 Å away from it, and two As have formed a bond of 2.45 Å.", "These energies put the crystal 11 meV per atom above its competing phases of other formulas, which is within the functional's error, so it is taken as level with them, which narrows the chemical potentials' range or fixes them. From its element at 0 K, whatever else that would form, it costs 2.01 eV less.", "At a charge of 0 the defect can capture an electron from the conduction-band bottom, which frees 1.16 eV. The atoms then move, by 4.5 amu^½ Å in mass-weighted distance, and give 0.49 eV to phonons, so the emission peaks at 0.67 eV. Of that relaxation, 0.04 eV is the correction for the cell's size, mostly for the ions' polarisation beyond it. The motion and its forces are only those within the cell. By the forces that set off that motion, the phonons' mean energy is 36 meV, and so the Huang–Rhys factor is 13. That makes the band 0.31 eV wide at half its height in the cold, and 0.40 eV at 300 K. The two states' parabolas cross 0.23 eV up, which is the classical barrier to capture without light. Any error in HSE06's gap passes into these energies. Stiff modes rule the phonons' mean energy, so the Huang–Rhys factor is a lower bound. In our tests of an earlier version of this method in GaN, emission peaks were 0.15 to 0.9 eV too low, or 4 to 26% of its gap.", "N₂ is taken as no richer than at 1000 K and 1 bar, and all else is at 0 K.", "The chemical potentials rest on energies at 0 K in r²SCAN, by our DFT code, of the elements, the host and any competing phases, each relaxed within its symmetry and searched for lower magnetic states in small cells. Those phases were picked from lists of known and predicted crystals by earlier calculations and learned potentials' estimates, so one may have been missed. Unmeasured cells that seem to be only the host with a little of the guest weren't counted."], "on HSE06": ["Our DFT code then relaxed the perfect cell and twelve of the defect's structures in HSE06, on the same lattice. The perfect cell's atoms hardly moved. The valence-band top and the gap of 2.15 eV are HSE06's by our DFT code for the crystal's own cell, whose atoms were relaxed likewise, but on a k-mesh and with its symmetry kept. That hardly changed the gap.", "At each structure's end our DFT code searched for a lower electronic state, with the net spin free. The atoms were held in that search, so it can miss a state that is lower only once they have moved. For the states that count it found none more than 0.03 eV lower.", "Last, this hybrid relaxed the defect straight from each supplied structure. At +3, +2 and +1 that gave the state that counts, whose gain on relaxing is from there.", "With r²SCAN, VASP also relaxed the states that are stable or nearly so in a larger supercell, of 96 atoms whose images lie 14.2 Å apart, and corrected them likewise. That changed their energies by −0.06 eV at +3, −0.01 eV at +2, −0.04 eV at +1, +0.08 eV at 0, +0.09 eV at −1, −0.02 eV at −2 and +0.03 eV at −3. HSE06 wasn't run in that cell, and its energies at those charges are given the same changes. A still larger cell might move a level by up to as much again, either way. Any other charge takes the change of the nearest one that was repeated.", "As the Fermi level rises through the gap, the defect's charge goes from +1 to 0, then −1, then −3. (+1/0) lies 0.78 eV above the valence-band top and 1.38 eV below the conduction-band bottom. (0/−1) lies 0.99 eV above the valence-band top and 1.16 eV below the conduction-band bottom. (−1/−3) lies 1.78 eV above the valence-band top and 0.37 eV below the conduction-band bottom. It takes more than one electron at once (negative U), and there the charge −2 lies 0.47 eV higher.", "Counting from the valence-band top, the study from r²SCAN's energies, in the same gap, has (+1/0) at 0.72 eV; (0/−1) at 0.99 eV; (−1/−3) at 1.77 eV.", "At a charge of −3, it has 3 Al at 1.86 Å and 1 In at 2.30 Å. At a charge of −1, it has 2 Al at 1.79 to 1.84 Å and 1 As at 1.90 Å, and one As atom has moved 0.8 Å away from it. At a charge of 0, with one unpaired electron and 58% of the atoms' spin on one As, it has 1 As at 1.83 Å and 2 Al at 1.84 Å, and one As atom has moved 0.8 Å away from it. At a charge of +1, it has 3 Al at 1.88 to 1.94 Å and 1 In at 2.46 Å, and one As atom has moved 2.8 Å away from it, and two As have formed a bond of 2.42 Å.", "At a charge of +3 it can rearrange, but the best such structure that was found misses being stable by 0.23 eV where it comes nearest: it has 3 Al at 1.90 to 1.93 Å and 1 In at 2.36 Å, and one As atom has moved 2.7 Å away from it, and two As have formed a bond of 2.44 Å.", "The defect's own relaxation in HSE06 gained 0.01 eV at +3, 0.02 eV at +2, 0.01 eV at +1, 0.01 eV at 0, 0.01 eV at −1, 0.01 eV at −2 and 0.01 eV at −3.", "At a charge of 0 the defect can capture an electron from the conduction-band bottom, which frees 1.16 eV. The atoms then move, by 4.6 amu^½ Å in mass-weighted distance, and give 0.49 eV to phonons, so the emission peaks at 0.66 eV. Of that relaxation, 0.04 eV is the correction for the cell's size, mostly for the ions' polarisation beyond it. The motion and its forces are only those within the cell. By the forces that set off that motion, the phonons' mean energy is 38 meV, and so the Huang–Rhys factor is 13. That makes the band 0.32 eV wide at half its height in the cold, and 0.41 eV at 300 K. The two states' parabolas cross 0.22 eV up, which is the classical barrier to capture without light. Any error in HSE06's gap passes into these energies. Stiff modes rule the phonons' mean energy, so the Huang–Rhys factor is a lower bound. This hybrid's light, as it's calculated here, wasn't checked against measurement.", "The charge 0 is stable by only 0.10 eV, which is within this method's error, so it may not be stable at all.", "The search can miss holes that are trapped on separate anions, and the hybrid was given a further start for them only where its notes say so, on one choice of atoms. So a state with several holes may lie lower than any here, by some tenths of an eV or more, which would move or add levels on the valence band's side."], "on DD-RSH-CAM": ["Our DFT code then relaxed the perfect cell and twelve of the defect's structures in DD-RSH-CAM, on the same lattice. The perfect cell's atoms hardly moved. The valence-band top and the gap of 2.26 eV are DD-RSH-CAM's by our DFT code for the crystal's own cell, whose atoms were relaxed likewise, but on a k-mesh and with its symmetry kept. That hardly changed the gap. DD-RSH-CAM's share of exact exchange falls from 100% at short range to 11% at long range, which is the inverse of the crystal's electronic permittivity, and is half way between at 0.4 Å.", "At each structure's end our DFT code searched for a lower electronic state, with the net spin free. The atoms were held in that search, so it can miss a state that is lower only once they have moved. For the states that count it found none more than 0.03 eV lower.", "Last, this hybrid relaxed the defect straight from each supplied structure. At +3, +2 and +1 that gave the state that counts, whose gain on relaxing is from there.", "With r²SCAN, VASP also relaxed the states that are stable or nearly so in a larger supercell, of 96 atoms whose images lie 14.2 Å apart, and corrected them likewise. That changed their energies by −0.06 eV at +3, −0.01 eV at +2, −0.04 eV at +1, +0.08 eV at 0, +0.09 eV at −1, −0.02 eV at −2 and +0.03 eV at −3. DD-RSH-CAM wasn't run in that cell, and its energies at those charges are given the same changes. A still larger cell might move a level by up to as much again, either way. Any other charge takes the change of the nearest one that was repeated.", "As the Fermi level rises through the gap, the defect's charge goes from +1 to 0, then −1, then −3. (+1/0) lies 0.88 eV above the valence-band top and 1.38 eV below the conduction-band bottom. (0/−1) lies 1.06 eV above the valence-band top and 1.19 eV below the conduction-band bottom. (−1/−3) lies 1.84 eV above the valence-band top and 0.42 eV below the conduction-band bottom. It takes more than one electron at once (negative U), and there the charge −2 lies 0.35 eV higher.", "Counting from the valence-band top, the study from r²SCAN's energies, in HSE06's gap of 2.2 eV, has (+1/0) at 0.72 eV; (0/−1) at 0.99 eV; (−1/−3) at 1.77 eV. That puts (+1/0) 1.43 eV, (0/−1) 1.16 eV and (−1/−3) 0.38 eV below HSE06's conduction-band bottom.", "At a charge of −3, it has 3 Al at 1.85 Å and 1 In at 2.28 Å. At a charge of −1, it has 2 Al at 1.79 to 1.84 Å and 1 As at 1.89 Å, and one As atom has moved 0.7 Å away from it. At a charge of 0, with one unpaired electron and 58% of the atoms' spin on one As, it has 2 Al at 1.83 Å and 1 As at 1.83 Å, and one As atom has moved 0.8 Å away from it. At a charge of +1, it has 3 Al at 1.88 to 1.93 Å and 1 In at 2.45 Å, and one As atom has moved 2.8 Å away from it, and two As have formed a bond of 2.42 Å.", "At a charge of +3 it can rearrange, but the best such structure that was found misses being stable by 0.09 eV where it comes nearest: it has 3 Al at 1.90 to 1.93 Å and 1 In at 2.35 Å, and one As atom has moved 2.7 Å away from it, and two As have formed a bond of 2.44 Å.", "The defect's own relaxation in DD-RSH-CAM gained 0.02 eV at +3, 0.02 eV at +2, 0.01 eV at +1, 0.02 eV at 0, 0.02 eV at −1, 0.07 eV at −2 and 0.03 eV at −3.", "At a charge of 0 the defect can capture an electron from the conduction-band bottom, which frees 1.19 eV. The atoms then move, by 4.6 amu^½ Å in mass-weighted distance, and give 0.48 eV to phonons, so the emission peaks at 0.72 eV. Of that relaxation, 0.04 eV is the correction for the cell's size, mostly for the ions' polarisation beyond it. The motion and its forces are only those within the cell. By the forces that set off that motion, the phonons' mean energy is 38 meV, and so the Huang–Rhys factor is 13. That makes the band 0.32 eV wide at half its height in the cold, and 0.40 eV at 300 K. The two states' parabolas cross 0.27 eV up, which is the classical barrier to capture without light. Any error in DD-RSH-CAM's gap passes into these energies. Stiff modes rule the phonons' mean energy, so the Huang–Rhys factor is a lower bound. This hybrid's light, as it's calculated here, wasn't checked against measurement.", "The charge 0 is stable by only 0.09 eV, which is within this method's error, so it may not be stable at all.", "The search can miss holes that are trapped on separate anions, and the hybrid was given a further start for them only where its notes say so, on one choice of atoms. So a state with several holes may lie lower than any here, by some tenths of an eV or more, which would move or add levels on the valence band's side."]}, "run_times": ["HSE06 single point, with a search for lower states, in our DFT code, 2 runs (48 to 49 atoms): 164 to 491 s each on 8 vCPUs (Intel Xeon).", "HSE06 relaxation, with a search for lower states, in our DFT code, 10 runs (48 to 49 atoms): 317 to 2,529 s each on 8 vCPUs (AMD EPYC, Intel Xeon).", "HSE06 band edges of the host in our DFT code, 2 runs (8 atoms): 29 to 41 s each on 16 vCPUs (Intel Xeon).", "HSE06 relaxation of the host's own cell in our DFT code (8 atoms): 13 s on 8 vCPUs (AMD EPYC).", "DD-RSH-CAM single point, with a search for lower states, in our DFT code, 2 runs (48 to 49 atoms): 279 to 377 s each on 8 vCPUs (AMD EPYC, Intel Xeon).", "DD-RSH-CAM relaxation, with a search for lower states, in our DFT code, 10 runs (48 to 49 atoms): 214 to 2,476 s each on 8 vCPUs (Intel Xeon).", "DD-RSH-CAM band edges of the host in our DFT code, 2 runs (8 atoms): 20 to 23 s each on 16 vCPUs (AMD EPYC).", "DD-RSH-CAM relaxation of the host's own cell in our DFT code (8 atoms): 19 s on 8 vCPUs (AMD EPYC).", "HSE06 relaxation, with a search for lower states, in our DFT code, 3 runs (49 atoms): 15 to 18 s each on one H100.", "DD-RSH-CAM relaxation, with a search for lower states, in our DFT code, 3 runs (49 atoms): 21 to 24 s each on one H100.", "HSE06 single point of a reference in our DFT code (2 atoms): 8 s on 8 vCPUs (AMD EPYC).", "r²SCAN single point, with a search for lower states, in our DFT code, 5 runs (48 to 49 atoms): 36 to 125 s each on 8 vCPUs (AMD EPYC, Intel Xeon).", "r²SCAN single point of a reference in our DFT code (2 atoms): 3 s on 8 vCPUs (AMD EPYC).", "G₀W₀ of the host in our DFT code (8 atoms): 16 s on 16 vCPUs (AMD EPYC).", "G₀W₀ of a doped supercell in our DFT code, 2 runs (49 atoms): 56 to 260 s each on 16 vCPUs (AMD EPYC, AMD EPYC 9755)."]}